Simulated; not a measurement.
{"formula": "Pb2MgReO6", "space_group": "Fm-3m", "property": "plasma frequency and Fermi velocity", "method": {"name": "r²SCAN", "program": "The DFT code and BoltzTraP2 26.3.1", "known_error": "In our tests on 28 metals, its plasma frequencies missed the measured ones by 13% in the median and were mostly too high, most of all in the magnets Fe and FeSn, at 1.7 and 2.6 times the measured."}, "notes": ["BoltzTraP2 interpolated the bands from 72 irreducible k-points. The sums over the Fermi surface are at 300 K, without spin–orbit coupling. The plasma frequency is Drude's, unscreened. All electrons are taken to have one mean free path λ, which isn't calculated. Correlations that make electrons heavier are left out.", "These are the figures of the magnetic order that is given, and can change much with that order.", "The remaining notes are on the crystal's structure and ground state.", "Without a U, r²SCAN can turn an insulating oxide or halide with moments into a metal.", "The magnetic orders were compared without spin–orbit coupling, which is strong on Re, and can change which is lowest.", "r²SCAN can give a metal moments that are too large, or that the real one lacks, and can choose the wrong order."], "caution": "The crystal's structure or ground state is in some doubt; see the notes after the results.", "structure": {"cell": {"a": 7.947}, "sites": [["Pb", "8c", 0.25, 0.25, 0.25], ["Mg", "4a", 0, 0, 0], ["Re", "4b", 0.5, 0.5, 0.5], ["O", "24e", 0.2596, 0, 0]], "relaxed_in": "r²SCAN", "starting_structure": "a calculated one from the Materials Cloud three-dimensional crystals database, as copied in the data set Massive Atomic Diversity"}, "values": {"plasma_frequency_eV": 2.33, "rms_fermi_velocity_1e5_m_per_s": 2.79, "resistivity_times_mean_free_path_1e-16_ohm_m2": 27.1, "spin_polarisation_of_current_percent": 100}, "ground_state": {"method": "r²SCAN", "program": "dft", "energy_above_hull_meV_per_atom": 18, "magnetic_order": "ferromagnetic"}, "notes_on_the_results": {"notes": ["The mean plasma frequency is 2.33 eV for the majority spin and 0.08 eV for the minority spin, which add in squares. In these sums the two spins have 0.33 and 0.00 states per eV and atom. With one relaxation time, the current's spin polarisation is 100%, in favour of the majority spin.", "The remaining notes are on the crystal's structure and ground state.", "The Re ions lie on a symmetry axis and, by a rough count from the net moment, may have their d level partly filled. Uniform strains that split it led to no clearly lower state, but no run started from a Jahn–Teller distortion that alternates from ion to ion. So r²SCAN could have missed a gap that needs such a distortion, or an order of the orbitals or charges."]}, "run_times": {"this_property": ["r²SCAN single point with band energies, 3 runs (10 atoms, 1,024 k-points, spin-polarised): from 7 s (bands at 35 k-points) to 26 s (bands at 320 k-points) on 16 vCPUs (AMD EPYC), summing to 43 s.", "BoltzTraP2, band interpolation and Boltzmann transport, 2 runs (10 atoms, 6 bands): 5 s (35 irreducible k-points) and 5 s (72 irreducible k-points) on 4 vCPUs (AMD EPYC).", "Together these used 12 vCPU-minutes."]}}